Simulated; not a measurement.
{"molecule": "CdMe2", "what": "How dimethylcadmium ionises, takes up an electron and breaks into ions, in the gas", "formula": "C2H6Cd", "ligands": {"Me": "methyl"}, "about": "Each species is calculated as one molecule in vacuum, in its lowest form found. Molecules are chosen to fill series, and some have never been made.", "series": ["The ions of MMe2, in the gas", "The ions of CdX2, in the gas", "Ions by the loss of Me from MMe2, in the gas", "Ions by the loss of X from CdX2, in the gas"], "method": {"program": "PySCF 2.15.1, with density fitting. Our own code converges most of its orbitals, by direct minimisation, moves the atoms, and does some of its sums in a faster order.", "structures": "Relaxed in ωB97X-D3(BJ) and def2-TZVP (def2-SVP on C and H past 12 atoms), with core potentials beyond Kr, and with diffuse s and p functions for an anion. Differences of its forces gave the harmonic vibrations. Hirshfeld's charges and spins rest on spherical, spin-restricted Hartree–Fock atoms in their ground configurations, with fractional fillings.", "search": "A neutral's shapes, conformers and spins were searched with the learned potential OrbMol-v2, and then with DFT. Each ion was relaxed in its likely spins, first in def2-SVP, from the neutral's structure, from forms that the potential proposed and, with up to 8 atoms, from stretched and bent ones. It's the lowest form that any start reached, even if its bonds changed. Other isomers weren't searched for, and may lie lower.", "energies": "Differences of single points on those structures, with all electrons and scalar relativity (X2C), in x2c-TZVPPall with diffuse s, p and d functions (on H, x2c-TZVPall with a diffuse s). Each electronic state is the lowest found in ωB97X-D3(BJ), and the other methods start from it. Open shells are unrestricted, and so is a singlet where that was found to lower it. The main method is ωB97M-V, whose VV10 term is added after convergence, and B2GP-PLYP is a double hybrid. Each species has the spin that is lowest in ωB97M-V, unless all three other functionals put another lower. PBE0, and r²SCAN more so, tend to spread a hole or an extra electron too widely, which makes such ions too stable. An anion counts only if it holds its electron, in ωB97M-V and at its own structure, since the energy of one that doesn't depends on the basis.", "CCSD(T)": "On BHandHLYP's determinant of the same state, in x2c-QZVPPall with diffuse s to f functions (on H, x2c-TZVPPall with diffuse s and p). The empty orbitals are cut to the natural ones with fillings over about 10⁻⁴, and MP2 adds the rest. The valence is correlated, with the outer core of groups 1 to 12 and the filled d shell of groups 13 and 14. It isn't extrapolated to a complete basis.", "shared_terms": "Every method's value includes the same spin–orbit shift, from two-component X2C with Boettger's screening, in a split-valence basis, with 30% exact and 70% non-collinear Slater exchange, whose spin part is scaled where a transition metal's spin would otherwise change. In tests that scaling itself lowered a state by up to 0.14 eV (2% of an ionisation energy), and which states had it isn't recorded. The shift can also miss much of a degenerate level's lowering, which matters most in small radicals of heavy metals. Adiabatic values and thresholds are for 0 K, with the same unscaled zero-point energies. Vertical ones have none. An affinity is positive where the anion lies below the neutral.", "neutrals_whose_search_was_refined_in_PBE0-D3(BJ)_in_dft": ["CdMe2", "CdMe", "CH3"]}, "checks_against_measurements": ["On 58 measured vertical ionisation energies of main-group molecules (all closed-shell, and mostly halides, hydrides and organics), ωB97M-V is off by a mean of 0.14 eV (1.3%), which passes the limit of 3% that was set beforehand, as do its trends. Its mean signed error is -0.7%, and its largest is 0.64 eV. Its differences between related molecules are 8% off, and 123 of the 123 that are clearly not zero have the right sign. The other methods' mean errors are PBE0-D3(BJ) 2.6% on 58, r²SCAN-D4 3.9% on 58, B2GP-PLYP-D3(BJ) 1.5% on 58, CCSD(T) 0.8% on 57.", "On 34 measured adiabatic ionisation energies of main-group molecules (mostly small hydrides, halides and alkyls, and none of Ga, In, Sn or Zn), ωB97M-V is off by a mean of 0.16 eV (1.6%), which passes the limit of 3% that was set beforehand, as do its trends. It had no case like this one, so this counts as unchecked.", "On 16 measured thresholds of dissociative ionisation (of halomethanes, three hydrides and three carbonyls), ωB97M-V is off by a mean of 0.25 eV (2.1%), which passes the limit of 3% that was set beforehand, as do its trends. It had no case like this one, so this counts as unchecked.", "Vertical affinities and the other thresholds have no check of their own."], "check_of_the_search": "120 of these molecules, of up to 25 atoms, were drawn at random and calculated again from other starts, with twice the search. Of 63 main-group ones, 59 kept their ionisation energies and adiabatic affinity within 0.05 eV (about 0.5% of an ionisation energy), and in 1 a value changed by over 0.2 eV or only one search found the ion. Of 57 with a transition metal, 54 kept their ionisation energies and adiabatic affinity within 0.05 eV (about 0.5% of an ionisation energy), and in none a value changed by over 0.2 eV or only one search found the ion.", "check_in_a_second_code": "Psi4 1.11 repeated ωB97M-V's single points for 56 small molecules drawn at random, from its own first guess and with no search for the electronic state. Of 99 adiabatic ionisation energies and affinities, 88 agree within 0.02 eV (about 0.2% of an ionisation energy, or 1% of an affinity), and 9 differ by over 0.1 eV. In 8 of those Psi4's total energies are the higher, as they would be if it stopped in a higher state. The median difference is 0.3 meV. ", "doubts": ["Some of these results are doubtful; see the notes after them."], "ionisation": {"vertical_ionisation_energy": {"eV": {"ωB97M-V": 9.12, "PBE0-D3(BJ)": 8.87, "r²SCAN-D4": 8.74, "B2GP-PLYP-D3(BJ)": 8.95, "CCSD(T)": 9.07}, "agreement": "They agree on its sign, and span 0.38 eV (4% of ωB97M-V's).", "of_which_eV": {"spin–orbit": 0.01}}, "adiabatic_ionisation_energy": {"eV": {"ωB97M-V": 8.64, "PBE0-D3(BJ)": 8.4, "r²SCAN-D4": 8.27, "B2GP-PLYP-D3(BJ)": 8.48, "CCSD(T)": 8.59}, "agreement": "They agree on its sign, and span 0.37 eV (4% of ωB97M-V's).", "of_which_eV": {"zero-point": -0.05, "spin–orbit": 0.01}}, "the_ion's_relaxation_from_the_neutral's_structure_in_ωB97M-V_eV": -0.43, "the_orbital_that_is_emptied_in_ωB97M-V": {"percent_on": {"C 2p": 88, "C 2s": 6, "beyond the free atoms' filled and partly filled shells": 5}, "rms_radius_Å": 2.2, "without_that_electron_it_is_a": "doublet"}}, "attachment": {"notes": ["At the neutral's structure, CdMe2⁻ isn't bound in these calculations, so no vertical affinity is given.", "No form of CdMe2⁻ was found that holds its electron and lies less than 1 eV above CdMe2, in ωB97X-D3(BJ) and without zero-point energy."]}, "breaking": {"a_threshold_is": "The least energy that an electron has to bring, for two parts at rest in their lowest forms. An ion can appear later than that, since no barrier or rate of breaking is calculated, and attachment happens only at the molecule's resonances, which aren't calculated either. A negative threshold means that the step gives out energy. To break a bond into neutrals or an ion pair, an electron usually has to excite the molecule first, which can take several eV more than the energy given. Only the breaks that are listed were calculated, and another, such as one within a ligand or the loss of H2 or HX, may need less.", "breaks": [{"parts": [{"species": "CdMe", "name": "methylcadmium", "spins": {"CdMe": "doublet", "CdMe⁺": "singlet", "CdMe⁻": "singlet"}, "in_ωB97M-V_eV": {"adiabatic ionisation energy": 7.0, "adiabatic electron affinity": 0.94}}, {"species": "CH3", "name": "methyl radical", "spins": {"CH3": "doublet", "CH3⁺": "singlet", "CH3⁻": "singlet"}, "in_ωB97M-V_eV": {"adiabatic ionisation energy": 9.74, "adiabatic electron affinity": 0.05}}], "thresholds": [{"bond dissociation energy at 0 K": "CdMe2 → CdMe + CH3", "eV": {"ωB97M-V": 2.75, "PBE0-D3(BJ)": 2.59, "r²SCAN-D4": 2.43, "B2GP-PLYP-D3(BJ)": 2.6, "CCSD(T)": 2.67}, "agreement": "They agree on its sign, and span 0.32 eV (12% of ωB97M-V's).", "of_which_eV": {"zero-point": -0.18, "spin–orbit": 0.01}}, {"dissociative ionisation": "e⁻ + CdMe2 → CdMe⁺ + CH3 + 2 e⁻", "eV": {"ωB97M-V": 9.76, "PBE0-D3(BJ)": 9.65, "r²SCAN-D4": 9.58, "B2GP-PLYP-D3(BJ)": 9.61, "CCSD(T)": 9.72}, "agreement": "They agree on its sign, and span 0.18 eV (2% of ωB97M-V's).", "of_which_eV": {"zero-point": -0.14, "spin–orbit": 0.01}, "dissociation_energy_of_CdMe2⁺_into_these_in_ωB97M-V_eV": 1.12}, {"dissociative ionisation": "e⁻ + CdMe2 → CdMe + CH3⁺ + 2 e⁻", "eV": {"ωB97M-V": 12.49, "PBE0-D3(BJ)": 12.58, "r²SCAN-D4": 12.58, "B2GP-PLYP-D3(BJ)": 12.38, "CCSD(T)": 12.48}, "agreement": "They agree on its sign, and span 0.20 eV (2% of ωB97M-V's).", "of_which_eV": {"zero-point": -0.14, "spin–orbit": 0.01}, "dissociation_energy_of_CdMe2⁺_into_these_in_ωB97M-V_eV": 3.85}, {"dissociative attachment": "e⁻ + CdMe2 → CdMe⁻ + CH3", "eV": {"ωB97M-V": 1.81, "PBE0-D3(BJ)": 1.71, "r²SCAN-D4": 1.58, "B2GP-PLYP-D3(BJ)": 1.7, "CCSD(T)": 1.69}, "agreement": "They agree on its sign, and span 0.23 eV (13% of ωB97M-V's).", "of_which_eV": {"zero-point": -0.23, "spin–orbit": 0.0}}, {"dissociative attachment": "e⁻ + CdMe2 → CdMe + CH3⁻", "eV": {"ωB97M-V": 2.7, "PBE0-D3(BJ)": 2.66, "r²SCAN-D4": 2.56, "B2GP-PLYP-D3(BJ)": 2.65, "CCSD(T)": 2.62}, "agreement": "They agree on its sign, and span 0.14 eV (5% of ωB97M-V's).", "of_which_eV": {"zero-point": -0.21, "spin–orbit": 0.01}}, {"ion pair": "e⁻ + CdMe2 → CdMe⁺ + CH3⁻ + e⁻", "eV": {"ωB97M-V": 9.7, "PBE0-D3(BJ)": 9.72, "r²SCAN-D4": 9.71, "B2GP-PLYP-D3(BJ)": 9.66, "CCSD(T)": 9.67}, "agreement": "They agree on its sign, and span 0.06 eV (1% of ωB97M-V's).", "of_which_eV": {"zero-point": -0.17, "spin–orbit": 0.01}}]}], "notes": ["In ωB97M-V the lowest dissociative ionisation here is e⁻ + CdMe2 → CdMe⁺ + CH3 + 2 e⁻, at 9.76 eV. It's the lowest in the other methods too.", "In ωB97M-V the lowest dissociative attachment here is e⁻ + CdMe2 → CdMe⁻ + CH3, at 1.81 eV. It's the lowest in the other methods too."]}, "structures": [{"species": "CdMe2", "spin": "singlet", "in_ωB97X-D3(BJ)": {"parts": [{"part": "Cd", "count": 1, "Hirshfeld_charge_e": 0.51}, {"part": "Me", "count": 2, "distances_Å": {"Cd–C": 2.112}, "Hirshfeld_charge_e": -0.25}], "angles_degrees": {"C–Cd–C": [180]}, "zero_point_energy_eV": 1.922, "atoms_Å": "Cd 0.000 0.000 0.000; C -1.630 1.261 -0.461; H -2.340 1.298 0.368; H -1.290 2.280 -0.661; H -2.162 0.902 -1.346; C 1.630 -1.261 0.461; H 1.700 -2.084 -0.254; H 1.520 -1.690 1.460; H 2.571 -0.707 0.433"}}, {"species": "CdMe2⁺", "spin": "doublet", "⟨S²⟩_in_ωB97M-V": 0.79, "starts_relaxed": {"by the learned potential": 12, "by DFT": 2}, "in_ωB97X-D3(BJ)": {"parts": [{"part": "Cd", "count": 1, "Hirshfeld_charge_e": 0.67, "Hirshfeld_spin": 0.01}, {"part": "Me", "count": 2, "distances_Å": {"Cd–C": 2.233}, "Hirshfeld_charge_e": 0.17, "Hirshfeld_spin": 0.49}], "angles_degrees": {"C–Cd–C": [180]}, "zero_point_energy_eV": 1.871, "atoms_Å": "Cd 0.000 0.000 0.000; C -1.725 1.334 -0.480; H -2.296 1.307 0.445; H -1.228 2.275 -0.703; H -2.176 0.824 -1.329; C 1.725 -1.329 0.489; H 1.683 -2.060 -0.315; H 1.457 -1.695 1.476; H 2.563 -0.636 0.453"}}], "notes_on_the_results": {"doubts": ["ωB97M-V's vertical ionisation energy is 0.32 eV (4%) above the measured value that our check had for this molecule. Either may be at fault."]}, "run_times": ["ωB97X-D3(BJ) relaxations of a neutral species, with its vibrations, and its single points in four functionals and with spin–orbit coupling, and its ions at that structure, its Hartree–Fock orbitals and its dipole in small fields, in PySCF, 3 runs (4 to 9 atoms): 35 to 271 s each on 4 vCPUs (AMD EPYC).", "CCSD(T) in a quadruple-zeta basis, in PySCF, 3 runs (9 atoms): 81 to 420 s each on 16 vCPUs (AMD EPYC).", "search over the ions' shapes, conformers and spins, with the learned potential OrbMol-v2, 3 runs (4 to 9 atoms): 16 to 24 s each on 4 vCPUs (AMD EPYC).", "ωB97X-D3(BJ) relaxations of a cation, with its vibrations, and its single points in four functionals and with spin–orbit coupling, in PySCF, 3 runs (4 to 9 atoms): 17 to 338 s each on 4 vCPUs (AMD EPYC).", "ωB97X-D3(BJ) relaxations of an anion, in PySCF (9 atoms): 164 s on 4 vCPUs (AMD EPYC).", "CCSD(T) in a quadruple-zeta basis, in PySCF, 6 runs (5 atoms): 32 to 74 s each on 8 vCPUs (AMD EPYC).", "ωB97X-D3(BJ) relaxations of an anion, with its vibrations, and its single points in four functionals and with spin–orbit coupling, in PySCF, 2 runs (4 to 5 atoms): 29 to 143 s each on 4 vCPUs (AMD EPYC).", "CCSD(T) in a quadruple-zeta basis, in PySCF, 3 runs (4 atoms): 9 to 14 s each on 4 vCPUs (AMD EPYC)."]}